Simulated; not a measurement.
{"formula": "La2Cu2Ag", "space_group": "Cmmm", "property": "Bader charges", "method": {"name": "r²SCAN, with Bader's analysis of the density", "program": "our DFT code", "known_error": "In our tests on over 100 crystals, our DFT code's and VASP's mean charges of an element differed by 0.01 e in the median, and by about 0.3 e at most, in perchlorates, where our DFT code's match a calculation with all the electrons."}, "notes": ["A Bader charge is not an oxidation state: in a salt it's usually smaller, and in an alloy it also counts how the atoms share the space.", "Our own script averages the atoms' charges, and gives any maximum of the density on a bond between two like atoms of a non-metal or metalloid to those atoms.", "Electrons between the atoms, as in an electride, count as an atom's unless the density has a maximum there."], "values": {"mean_charges_e": {"La": 1.34, "Cu": -0.79, "Ag": -1.09}, "mean_basin_volumes_Å3": {"La": 23.8, "Cu": 19.6, "Ag": 29.5}}, "structure": {"cell": {"a": 4.188, "b": 14.378, "c": 3.862}, "sites": [["La", "4i", 0, 0.1267, 0], ["Cu", "4j", 0, 0.2967, 0.5], ["Ag", "2c", 0.5, 0, 0.5]], "relaxed_in": "r²SCAN", "starting_structure": "a calculated one from the Alexandria database"}, "ground_state": {"method": "r²SCAN", "program": "our DFT code", "energy_above_hull_meV_per_atom": 3, "magnetic_order": "none"}, "run_times": {"this_property": ["Our DFT code, r²SCAN single point with Bader charges (5 atoms, 792 k-points): 26 s on 4 vCPUs (AMD EPYC)."]}}